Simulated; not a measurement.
{"material": "Hf on BeTe(001)", "family": "semiconductors under one contact", "design": {"semiconductor": "BeTe", "face": "(001)", "contact": "Hf"}, "name": "Hf on BeTe(001)", "semiconductor": "BeTe", "semiconductor_face": "(001)", "contact": "Hf", "contact_structure": "hcp", "contact_space_group": "P6_3/mmc", "spin": "none, so any magnetic order is left out", "terminating_element": null, "segregated_element": null, "method": "Periodic cells of alternating semiconductor and contact, each with two interfaces and its own orientation of the contact, which takes the strain. The learned potential PET-MAD chose each cell's endings and arrangement. Our DFT code then relaxed all but the semiconductor's middle in r²SCAN (PAW, 480 eV). A barrier joins r²SCAN's Fermi level to the bulk's HSE06 band edges through the electrostatic potential in that middle, with spin–orbit coupling in the valence edge. It and the interface energy are means of the cell's two interfaces. The interface energy is against the bulk semiconductor and the strained contact, whose strain energy is the learned potential's, at the chemical potentials given, which are in the middle of any range that is left free, and against the pure element for any added atoms. That with no reservoir has each cell at the potentials that favour it least, of those that the two crystals allow. A relaxation has settled once its forces are under 0.12 eV/Å and the next step promises under 0.03 eV, or once they are under 0.35 eV/Å and two steps have gained under 0.03 eV.", "check_against_measurements": {"summary": "The calculated electron barriers were compared with 84 published values, for cleanly laid metals and a few silicides on 16 semiconductors, and their difference between two semiconductors under one contact was 0.42 eV off (root mean square), or 0.38 eV without two partly finished cases. Diamond, SiC, GaN and ZnO were then set aside, as their barriers had been 0.6 to 1.2 eV off in separate checks of changing the contact, and on the other eleven it was 0.30 eV off, against 0.58 eV for predicting none, with barriers that were 0.16 eV too low on average, and nearly 0.4 eV on ZnS, ZnTe and CdTe. The difference between two contacts on one III–V crystal was worse than predicting none, and so was that between two nitrides or other such compounds on Si or Ge. On Ge, counting a later comparison, six of the seven contacts that were calculated under 0.35 eV measure 0.49 to 0.60. The ordered alloys, InAs, GaSb, AlSb, AlP, BP, BAs, BeTe, CdSe, the polar faces of CdS, compound contacts on any of these but Si and Ge, hole barriers, interface energies and the effect of changing the face are unchecked.", "properties": {"electron barrier": {"bar": "missed, with an error in a change of 0.42 eV, against a bar of 0.40 and 1.50 for predicting no change, once two partly finished cases are counted", "least_change_taken_as_resolved": "0.45 eV"}}, "failed": {"a barrier's change between two contacts on one III–V crystal": "an error in a change of 0.22 eV, against a bar of 0.40 and 0.17 for predicting no change", "a barrier's change between two nitrides or other such compounds on Si or Ge": "an error in a change of 0.36 eV, against a bar of 0.40 and 0.26 for predicting no change"}}, "notes": ["every interface is clean and at 0 K; the search lets the outer 3 to 4 Å of each crystal mix, which for a reactive metal can take up most or all of the contact, as that may be only 11 Å thick", "the search is short and can miss the lowest arrangement, and the barriers have no image lowering or band bending", "the k-mesh is shifted to leave out the zone's centre, so states at a band's very edge aren't sampled; a negative barrier means that the Fermi level lies in the band, and its size is rough", "VASP supplied the band edges' small steps from the k-mesh to the true extrema, and the spin–orbit shift"], "caution": "Some of these results are doubtful; see the notes after them.", "electron_barrier_eV": 1.02, "hole_barrier_eV": 1.39, "hse06_band_gap_eV": 2.41, "interface_energy_J_per_m2": 0.3, "interface_energy_with_no_reservoir_J_per_m2": 0.58, "values_are": "means over the cells", "cells_without_a_result": 0, "barrier_standard_error_eV": 0.08, "barrier_standard_error_is": "from these cells' scatter", "chemical_potentials_against_the_elements_eV": {"Be": -0.47, "Te": -0.47, "Hf": 0.0}, "cells": [{"contact_face": "(0001)", "contact_strains_percent": [2.2, -1.7], "area_angstrom2": 80.1, "formula": "Be40Hf54Te45", "electron_barrier_eV": 0.95, "hole_barrier_eV": 1.46, "interface_energy_J_per_m2": 0.42, "k_mesh": [6, 2, 1], "largest_force_eV_per_angstrom": 0.099, "relaxation_settled": true, "thickest_mixed_layer_angstrom": 0.0, "contact_atoms": 54, "contact_atoms_over_3.6_angstrom_from_the_semiconductors": 36, "structure_from_the_learned_potential": {"lattice_angstrom": [[4.002, 4.002, 0.0], [-12.007, 8.005, 0.0], [-3.823, 5.135, 39.955]], "species": ["Hf", "Hf", "Hf", "Hf", "Hf", "Hf", "Hf", "Hf", "Hf", "Hf", "Hf", "Hf", "Hf", "Hf", "Hf", "Hf", "Hf", "Hf", "Te", "Te", "Te", "Te", "Te", "Be", "Be", "Be", "Be", "Be", "Te", "Te", "Te", "Te", "Te", "Be", "Be", "Be", "Be", "Be", "Te", "Te", "Te", "Te", "Te", "Be", "Be", "Be", "Be", "Be", "Te", "Te", "Te", "Te", "Te", "Be", "Be", "Be", "Be", "Be", "Te", "Te", "Te", "Te", "Te", "Be", "Be", "Be", "Be", "Be", "Te", "Te", "Te", "Te", "Te", "Be", "Be", "Be", "Be", "Be", "Te", "Te", "Te", "Te", "Te", "Be", "Be", "Be", "Be", "Be", "Te", "Te", "Te", "Te", "Te", "Be", "Be", "Be", "Be", "Be", "Te", "Te", "Te", "Te", "Te", "Hf", "Hf", "Hf", "Hf", "Hf", "Hf", "Hf", "Hf", "Hf", "Hf", "Hf", "Hf", "Hf", "Hf", "Hf", "Hf", "Hf", "Hf", "Hf", "Hf", "Hf", "Hf", "Hf", "Hf", "Hf", "Hf", "Hf", "Hf", "Hf", "Hf", "Hf", "Hf", "Hf", "Hf", "Hf", "Hf"], "cartesian_positions_angstrom": [[-5.282, 3.953, -16.167], [-9.723, 8.383, -16.161], [3.164, 3.464, -16.167], [-2.154, 4.792, -16.154], [-6.631, 9.26, -16.154], [-4.379, 6.993, -16.138], [-7.524, 6.155, -16.139], [0.878, 5.727, -16.131], [0.082, 2.574, -16.137], [-1.321, 1.272, -13.774], [-4.809, 8.763, -13.736], [-2.463, 6.648, -13.738], [-7.002, 11.149, -13.72], [-5.784, 5.754, -13.682], [1.926, 2.202, -13.665], [-3.472, 3.638, -13.655], [-0.332, 4.291, -13.653], [-7.904, 7.976, -13.652], [-3.978, 5.874, -11.371], [0.016, 2.103, -11.354], [-7.979, 6.094, -11.316], [-8.031, 9.894, -11.322], [-0.031, 5.992, -11.3], [-5.994, 5.989, -9.897], [1.992, 2.01, -9.89], [-2.014, 2.01, -9.876], [-5.997, 10.01, -9.876], [-2.002, 6.001, -9.851], [-5.979, 7.998, -8.515], [2.015, 4.008, -8.508], [-10.02, 8.009, -8.508], [-2.009, 8.006, -8.498], [-1.998, 3.997, -8.484], [-8.0, 8.004, -7.085], [0.01, 4.005, -7.064], [-4.007, 4.0, -7.061], [4.004, 4.002, -7.059], [-4.002, 8.01, -7.057], [0.003, 2.002, -5.673], [-8.004, 6.011, -5.676], [-8.003, 9.998, -5.679], [0.001, 6.002, -5.67], [-4.002, 6.003, -5.672], [-6.004, 10.006, -4.245], [-2.001, 6.004, -4.245], [-6.004, 6.004, -4.245], [2.001, 2.001, -4.245], [-2.001, 2.001, -4.245], [-10.006, 8.005, -2.83], [-2.001, 8.005, -2.83], [-6.004, 8.005, -2.83], [2.001, 4.002, -2.83], [-2.001, 4.002, -2.83], [-4.002, 8.005, -1.415], [0.0, 4.002, -1.415], [-4.002, 4.002, -1.415], [-8.005, 8.005, -1.415], [4.002, 4.002, -1.415], [-8.005, 6.004, 0.0], [0.0, 6.004, 0.0], [-4.002, 6.004, 0.0], [-8.005, 10.006, 0.0], [0.0, 2.001, 0.0], [-2.001, 6.004, 1.415], [2.001, 2.001, 1.415], [-2.001, 2.001, 1.415], [-6.004, 6.004, 1.415], [-6.004, 10.006, 1.415], [-2.001, 8.005, 2.83], [2.001, 4.002, 2.83], [-2.001, 4.002, 2.83], [-6.004, 8.005, 2.83], [-10.006, 8.005, 2.83], [0.0, 4.002, 4.245], [-8.005, 8.005, 4.245], [4.002, 4.002, 4.245], [-4.002, 4.002, 4.245], [-4.002, 8.005, 4.245], [-0.001, 6.003, 5.669], [-7.999, 10.004, 5.678], [-0.003, 1.998, 5.671], [-4.004, 6.004, 5.671], [-8.016, 6.003, 5.676], [-6.012, 6.008, 7.057], [2.0, 2.001, 7.061], [-2.0, 6.011, 7.062], [-2.006, 1.993, 7.064], [-6.006, 10.004, 7.089], [-2.0, 4.0, 8.48], [-6.009, 4.015, 8.496], [1.99, 3.991, 8.507], [-10.014, 8.022, 8.511], [-6.002, 7.983, 8.516], [-4.004, 4.006, 9.85], [-0.015, 4.018, 9.877], [-8.011, 8.005, 9.882], [-0.017, 0.012, 9.891], [-3.992, 7.994, 9.9], [0.005, 6.034, 11.296], [-8.106, 5.976, 11.311], [-7.895, 10.038, 11.327], [-0.1, 1.989, 11.354], [-3.85, 5.982, 11.368], [-5.986, 9.944, 13.65], [-2.306, 2.368, 13.647], [-1.658, 5.506, 13.651], [3.776, 4.101, 13.664], [-3.777, 7.819, 13.67], [-9.188, 9.041, 13.719], [-4.677, 4.5, 13.734], [-6.794, 6.847, 13.732], [0.7, 3.366, 13.767], [-0.588, 1.961, 16.13], [-5.01, 6.423, 16.131], [-8.174, 5.559, 16.134], [0.255, 5.166, 16.128], [-7.285, 8.677, 16.145], [-2.815, 4.194, 16.153], [-10.405, 7.759, 16.165], [2.515, 2.882, 16.167], [-1.972, 7.324, 16.164], [0.67, 3.288, 18.721], [-0.2, 0.168, 18.726], [-1.545, 5.508, 18.712], [-2.429, 2.381, 18.714], [-3.775, 7.729, 18.724], [-4.65, 4.615, 18.72], [-5.99, 9.951, 18.716], [-6.875, 6.835, 18.721], [-9.104, 9.06, 18.721], [-0.604, 1.987, 21.23], [2.497, 2.888, 21.228], [-2.829, 4.214, 21.232], [0.277, 5.106, 21.236], [-5.064, 6.442, 21.23], [-1.944, 7.322, 21.229], [-7.282, 8.665, 21.236], [-8.161, 5.548, 21.236], [-10.388, 7.765, 21.238]]}, "structure_relaxed_in_r2scan": {"lattice_angstrom": [[4.002, 4.002, 0.0], [-12.007, 8.005, 0.0], [-3.821, 5.125, 39.923]], "species": ["Hf", "Hf", "Hf", "Hf", "Hf", "Hf", "Hf", "Hf", "Hf", "Hf", "Hf", "Hf", "Hf", "Hf", "Hf", "Hf", "Hf", "Hf", "Te", "Te", "Te", "Te", "Te", "Be", "Be", "Be", "Be", "Be", "Te", "Te", "Te", "Te", "Te", "Be", "Be", "Be", "Be", "Be", "Te", "Te", "Te", "Te", "Te", "Be", "Be", "Be", "Be", "Be", "Te", "Te", "Te", "Te", "Te", "Be", "Be", "Be", "Be", "Be", "Te", "Te", "Te", "Te", "Te", "Be", "Be", "Be", "Be", "Be", "Te", "Te", "Te", "Te", "Te", "Be", "Be", "Be", "Be", "Be", "Te", "Te", "Te", "Te", "Te", "Be", "Be", "Be", "Be", "Be", "Te", "Te", "Te", "Te", "Te", "Be", "Be", "Be", "Be", "Be", "Te", "Te", "Te", "Te", "Te", "Hf", "Hf", "Hf", "Hf", "Hf", "Hf", "Hf", "Hf", "Hf", "Hf", "Hf", "Hf", "Hf", "Hf", "Hf", "Hf", "Hf", "Hf", "Hf", "Hf", "Hf", "Hf", "Hf", "Hf", "Hf", "Hf", "Hf", "Hf", "Hf", "Hf", "Hf", "Hf", "Hf", "Hf", "Hf", "Hf"], "cartesian_positions_angstrom": [[-5.273, 3.971, -16.138], [-9.727, 8.4, -16.109], [3.188, 3.473, -16.128], [-2.146, 4.79, -16.118], [-6.625, 9.287, -16.094], [-4.377, 6.994, -16.103], [-7.511, 6.162, -16.133], [0.87, 5.743, -16.12], [0.116, 2.606, -16.125], [-1.358, 1.306, -13.79], [-4.797, 8.753, -13.691], [-2.456, 6.648, -13.721], [-6.986, 11.158, -13.669], [-5.811, 5.731, -13.7], [1.925, 2.224, -13.675], [-3.467, 3.608, -13.669], [-0.343, 4.271, -13.65], [-7.914, 7.928, -13.685], [-3.988, 5.879, -11.372], [0.02, 2.096, -11.359], [-7.977, 6.102, -11.287], [-8.028, 9.86, -11.329], [-0.033, 5.989, -11.302], [-5.987, 5.992, -9.905], [1.997, 1.993, -9.913], [-2.009, 1.997, -9.9], [-5.994, 10.004, -9.895], [-2.006, 6.009, -9.883], [-5.982, 7.997, -8.493], [2.014, 3.996, -8.499], [-10.026, 8.004, -8.488], [-2.012, 8.005, -8.481], [-2.003, 3.997, -8.487], [-8.003, 8.0, -7.09], [0.005, 4.001, -7.081], [-4.005, 3.995, -7.073], [3.999, 4.001, -7.065], [-4.001, 8.009, -7.062], [-0.0, 2.002, -5.659], [-8.006, 6.008, -5.658], [-8.004, 10.0, -5.662], [0.001, 5.999, -5.66], [-4.002, 6.0, -5.658], [-6.004, 10.006, -4.245], [-2.001, 6.004, -4.245], [-6.004, 6.004, -4.245], [2.001, 2.001, -4.245], [-2.001, 2.001, -4.245], [-10.006, 8.005, -2.83], [-2.001, 8.005, -2.83], [-6.004, 8.005, -2.83], [2.001, 4.002, -2.83], [-2.001, 4.002, -2.83], [-4.002, 8.005, -1.415], [0.0, 4.002, -1.415], [-4.002, 4.002, -1.415], [-8.005, 8.005, -1.415], [4.002, 4.002, -1.415], [-8.005, 6.004, 0.0], [0.0, 6.004, 0.0], [-4.002, 6.004, 0.0], [-8.005, 10.006, 0.0], [0.0, 2.001, 0.0], [-2.001, 6.004, 1.415], [2.001, 2.001, 1.415], [-2.001, 2.001, 1.415], [-6.004, 6.004, 1.415], [-6.004, 10.006, 1.415], [-2.001, 8.005, 2.83], [2.001, 4.002, 2.83], [-2.001, 4.002, 2.83], [-6.004, 8.005, 2.83], [-10.006, 8.005, 2.83], [0.0, 4.002, 4.245], [-8.005, 8.005, 4.245], [4.002, 4.002, 4.245], [-4.002, 4.002, 4.245], [-4.002, 8.005, 4.245], [0.003, 6.003, 5.661], [-7.999, 10.006, 5.664], [-0.002, 2.002, 5.66], [-3.999, 6.004, 5.66], [-8.011, 6.005, 5.659], [-6.009, 6.002, 7.062], [2.002, 2.006, 7.067], [-1.995, 6.008, 7.076], [-2.0, 1.997, 7.081], [-6.001, 10.006, 7.092], [-1.995, 4.004, 8.49], [-6.004, 4.014, 8.485], [2.009, 3.993, 8.501], [-10.006, 8.027, 8.491], [-5.998, 7.983, 8.494], [-4.006, 4.008, 9.888], [0.006, 4.012, 9.901], [-8.004, 8.001, 9.897], [0.008, 0.008, 9.917], [-3.994, 7.989, 9.906], [0.011, 6.033, 11.307], [-8.115, 5.978, 11.284], [-7.87, 10.033, 11.335], [-0.081, 1.989, 11.367], [-3.87, 5.996, 11.376], [-5.941, 9.96, 13.69], [-2.283, 2.382, 13.655], [-1.63, 5.504, 13.678], [3.762, 4.104, 13.69], [-3.746, 7.85, 13.696], [-9.196, 9.027, 13.675], [-4.668, 4.491, 13.728], [-6.785, 6.834, 13.691], [0.676, 3.407, 13.785], [-0.61, 1.923, 16.125], [-5.008, 6.42, 16.102], [-8.176, 5.536, 16.143], [0.244, 5.164, 16.124], [-7.314, 8.655, 16.097], [-2.812, 4.177, 16.131], [-10.423, 7.762, 16.125], [2.513, 2.862, 16.142], [-1.99, 7.315, 16.146], [0.676, 3.306, 18.705], [-0.193, 0.176, 18.721], [-1.546, 5.519, 18.706], [-2.422, 2.4, 18.715], [-3.761, 7.742, 18.717], [-4.645, 4.624, 18.709], [-5.992, 9.967, 18.7], [-6.862, 6.863, 18.7], [-9.11, 9.058, 18.704], [-0.628, 1.964, 21.232], [2.472, 2.868, 21.214], [-2.833, 4.21, 21.226], [0.253, 5.097, 21.225], [-5.082, 6.425, 21.225], [-1.956, 7.313, 21.223], [-7.295, 8.66, 21.214], [-8.19, 5.536, 21.219], [-10.403, 7.748, 21.232]]}}, {"contact_face": "(10-10)", "contact_strains_percent": [6.2, -6.5], "area_angstrom2": 64.1, "formula": "Be32Hf36Te39", "electron_barrier_eV": 1.24, "hole_barrier_eV": 1.17, "interface_energy_J_per_m2": 0.1, "rough_electron_barriers_at_the_semiconductors_upper_and_lower_faces_from_the_field_in_its_middle_eV": [1.39, 1.1], "k_mesh": [6, 2, 1], "largest_force_eV_per_angstrom": 0.065, "relaxation_settled": true, "thickest_mixed_layer_angstrom": 1.1, "contact_atoms": 36, "contact_atoms_over_3.6_angstrom_from_the_semiconductors": 13, "structure_from_the_learned_potential": {"lattice_angstrom": [[4.002, 4.002, 0.0], [-8.005, 8.005, 0.0], [0.753, 0.638, 38.437]], "species": ["Hf", "Hf", "Hf", "Hf", "Te", "Hf", "Hf", "Hf", "Hf", "Hf", "Hf", "Te", "Te", "Te", "Te", "Be", "Be", "Be", "Be", "Te", "Te", "Te", "Te", "Be", "Be", "Be", "Be", "Te", "Te", "Te", "Te", "Be", "Be", "Be", "Be", "Te", "Te", "Te", "Te", "Be", "Be", "Be", "Be", "Te", "Te", "Te", "Te", "Be", "Be", "Be", "Be", "Te", "Te", "Te", "Te", "Be", "Be", "Be", "Be", "Te", "Te", "Te", "Te", "Be", "Be", "Be", "Be", "Te", "Te", "Te", "Te", "Be", "Be", "Be", "Be", "Te", "Te", "Te", "Te", "Hf", "Hf", "Hf", "Hf", "Hf", "Te", "Te", "Hf", "Hf", "Hf", "Hf", "Hf", "Hf", "Hf", "Hf", "Hf", "Hf", "Hf", "Hf", "Hf", "Hf", "Hf", "Hf", "Hf", "Hf", "Hf", "Hf", "Hf"], "cartesian_positions_angstrom": [[-3.532, 6.406, -15.964], [2.318, 4.641, -15.773], [-0.446, 5.548, -15.971], [-6.312, 7.295, -15.732], [-6.02, 9.963, -14.371], [-4.065, 8.125, -13.6], [-2.767, 2.947, -13.967], [-1.152, 8.994, -13.934], [-1.99, 5.979, -13.411], [3.96, 3.996, -13.334], [0.127, 3.87, -13.588], [-4.106, 6.11, -11.392], [0.114, 5.912, -11.394], [-3.985, 9.989, -11.277], [-0.017, 2.009, -11.273], [-2.0, 6.004, -10.022], [-6.0, 10.005, -9.867], [-6.055, 6.026, -9.824], [2.054, 5.984, -9.818], [-1.984, 7.974, -8.545], [-2.011, 4.036, -8.541], [-6.001, 8.014, -8.459], [2.003, 3.992, -8.459], [-3.982, 7.996, -7.072], [0.001, 8.007, -7.088], [-0.016, 4.014, -7.07], [-8.003, 8.006, -7.037], [-0.007, 2.012, -5.664], [0.0, 6.012, -5.675], [-4.0, 5.996, -5.676], [-3.993, 9.995, -5.664], [-6.004, 6.004, -4.245], [2.001, 2.001, -4.245], [2.001, 6.004, -4.245], [-2.001, 6.004, -4.245], [-6.004, 8.005, -2.83], [2.001, 4.002, -2.83], [-2.001, 4.002, -2.83], [-2.001, 8.005, -2.83], [0.0, 8.005, -1.415], [-4.002, 8.005, -1.415], [0.0, 0.0, -1.415], [0.0, 4.002, -1.415], [-4.002, 6.004, 0.0], [-4.002, 10.006, 0.0], [0.0, 2.001, 0.0], [0.0, 6.004, 0.0], [2.001, 6.004, 1.415], [-2.001, 6.004, 1.415], [-2.001, 10.006, 1.415], [2.001, 2.001, 1.415], [-2.001, 4.002, 2.83], [-2.001, 8.005, 2.83], [-6.004, 8.005, 2.83], [2.001, 4.002, 2.83], [0.0, 0.0, 4.245], [0.0, 4.002, 4.245], [-4.002, 4.002, 4.245], [-4.002, 8.005, 4.245], [0.009, 2.002, 5.68], [0.014, 5.997, 5.667], [-4.007, 5.993, 5.662], [-4.024, 10.016, 5.65], [-1.992, 5.969, 7.057], [-2.034, 10.014, 7.034], [2.012, 2.033, 7.099], [-1.992, 1.996, 7.091], [-6.006, 8.0, 8.482], [-2.054, 7.998, 8.423], [-1.971, 3.982, 8.518], [2.032, 4.023, 8.569], [-4.061, 4.0, 9.769], [-4.023, 7.941, 9.861], [0.067, 0.049, 9.96], [0.028, 3.989, 9.998], [-3.904, 9.949, 11.228], [-0.182, 6.094, 11.199], [-4.085, 5.861, 11.362], [0.2, 2.002, 11.518], [2.524, 2.836, 13.46], [-2.141, 9.606, 13.488], [0.162, 7.578, 13.65], [-1.218, 2.133, 14.096], [-2.278, 6.026, 13.667], [0.288, 4.691, 14.201], [-4.296, 7.862, 14.417], [-7.094, 8.39, 14.618], [-4.593, 5.244, 16.052], [-3.829, 10.122, 16.227], [1.291, 2.971, 16.255], [-1.79, 4.221, 16.204], [-2.588, 7.2, 16.892], [0.334, 6.186, 16.871], [-5.73, 8.056, 17.274], [3.302, 5.08, 17.13], [-3.281, 4.684, 18.786], [-0.204, 3.666, 18.855], [-2.278, 9.578, 18.905], [2.76, 2.606, 19.017], [-4.246, 7.593, 19.848], [-1.207, 6.611, 19.675], [0.766, 0.616, 19.978], [1.785, 5.653, 19.79], [-0.75, 9.025, 21.561], [-1.739, 4.209, 21.532], [-3.677, 10.064, 21.7], [1.178, 3.178, 21.676]]}, "structure_relaxed_in_r2scan": {"lattice_angstrom": [[4.002, 4.002, 0.0], [-8.005, 8.005, 0.0], [0.732, 0.603, 38.417]], "species": ["Hf", "Hf", "Hf", "Hf", "Te", "Hf", "Hf", "Hf", "Hf", "Hf", "Hf", "Te", "Te", "Te", "Te", "Be", "Be", "Be", "Be", "Te", "Te", "Te", "Te", "Be", "Be", "Be", "Be", "Te", "Te", "Te", "Te", "Be", "Be", "Be", "Be", "Te", "Te", "Te", "Te", "Be", "Be", "Be", "Be", "Te", "Te", "Te", "Te", "Be", "Be", "Be", "Be", "Te", "Te", "Te", "Te", "Be", "Be", "Be", "Be", "Te", "Te", "Te", "Te", "Be", "Be", "Be", "Be", "Te", "Te", "Te", "Te", "Be", "Be", "Be", "Be", "Te", "Te", "Te", "Te", "Hf", "Hf", "Hf", "Hf", "Hf", "Te", "Te", "Hf", "Hf", "Hf", "Hf", "Hf", "Hf", "Hf", "Hf", "Hf", "Hf", "Hf", "Hf", "Hf", "Hf", "Hf", "Hf", "Hf", "Hf", "Hf", "Hf", "Hf"], "cartesian_positions_angstrom": [[-3.538, 6.415, -15.961], [2.325, 4.677, -15.722], [-0.454, 5.564, -15.963], [-6.315, 7.296, -15.698], [-6.014, 9.987, -14.379], [-4.012, 8.168, -13.626], [-2.846, 3.016, -13.946], [-1.134, 8.959, -13.928], [-1.996, 5.988, -13.348], [3.995, 3.981, -13.286], [0.03, 3.824, -13.626], [-4.112, 6.124, -11.371], [0.121, 5.875, -11.375], [-4.009, 9.961, -11.259], [0.011, 2.02, -11.266], [-1.995, 5.998, -10.022], [-6.002, 9.998, -9.85], [-6.046, 6.021, -9.84], [2.052, 5.974, -9.841], [-1.988, 7.972, -8.533], [-2.007, 4.024, -8.534], [-6.011, 8.004, -8.445], [2.011, 3.99, -8.446], [-3.985, 7.989, -7.077], [0.003, 8.002, -7.097], [-0.013, 4.012, -7.076], [-8.004, 8.001, -7.033], [-0.006, 2.011, -5.656], [-0.001, 6.011, -5.668], [-4.001, 5.992, -5.669], [-3.996, 9.991, -5.656], [-6.004, 6.004, -4.245], [2.001, 2.001, -4.245], [2.001, 6.004, -4.245], [-2.001, 6.004, -4.245], [-6.004, 8.005, -2.83], [2.001, 4.002, -2.83], [-2.001, 4.002, -2.83], [-2.001, 8.005, -2.83], [0.0, 8.005, -1.415], [-4.002, 8.005, -1.415], [0.0, 0.0, -1.415], [0.0, 4.002, -1.415], [-4.002, 6.004, 0.0], [-4.002, 10.006, 0.0], [0.0, 2.001, 0.0], [0.0, 6.004, 0.0], [2.001, 6.004, 1.415], [-2.001, 6.004, 1.415], [-2.001, 10.006, 1.415], [2.001, 2.001, 1.415], [-2.001, 4.002, 2.83], [-2.001, 8.005, 2.83], [-6.004, 8.005, 2.83], [2.001, 4.002, 2.83], [0.0, 0.0, 4.245], [0.0, 4.002, 4.245], [-4.002, 4.002, 4.245], [-4.002, 8.005, 4.245], [0.012, 2.008, 5.673], [0.013, 6.002, 5.657], [-4.006, 5.998, 5.655], [-4.017, 10.019, 5.646], [-1.99, 5.985, 7.058], [-2.027, 10.02, 7.044], [2.018, 2.045, 7.1], [-1.991, 2.008, 7.089], [-5.996, 8.015, 8.468], [-2.038, 8.009, 8.421], [-1.972, 4.0, 8.5], [2.03, 4.044, 8.55], [-4.046, 4.013, 9.789], [-4.008, 7.954, 9.87], [0.077, 0.089, 9.95], [0.021, 4.005, 9.985], [-3.897, 9.987, 11.202], [-0.138, 6.115, 11.202], [-4.048, 5.892, 11.355], [0.19, 2.05, 11.489], [2.526, 2.799, 13.457], [-2.134, 9.601, 13.45], [0.228, 7.608, 13.615], [-1.164, 2.119, 14.124], [-2.225, 6.085, 13.721], [0.342, 4.682, 14.237], [-4.299, 7.883, 14.334], [-7.094, 8.334, 14.665], [-4.626, 5.26, 16.011], [-3.827, 10.053, 16.236], [1.283, 2.9, 16.259], [-1.865, 4.221, 16.174], [-2.624, 7.183, 16.897], [0.286, 6.188, 16.88], [-5.753, 7.992, 17.301], [3.267, 5.027, 17.17], [-3.291, 4.628, 18.786], [-0.236, 3.614, 18.853], [-2.28, 9.53, 18.91], [2.744, 2.549, 18.958], [-4.291, 7.61, 19.867], [-1.224, 6.563, 19.685], [0.731, 0.579, 19.948], [1.765, 5.582, 19.81], [-0.772, 9.005, 21.527], [-1.755, 4.155, 21.501], [-3.738, 10.084, 21.674], [1.204, 3.118, 21.637]]}}, {"contact_face": "(0001)", "contact_strains_percent": [6.2, 2.2], "area_angstrom2": 48.1, "formula": "Be24Hf35Te27", "electron_barrier_eV": 0.91, "hole_barrier_eV": 1.5, "interface_energy_J_per_m2": 0.31, "k_mesh": [6, 4, 1], "largest_force_eV_per_angstrom": 0.116, "relaxation_settled": true, "thickest_mixed_layer_angstrom": 0.0, "contact_atoms": 35, "contact_atoms_over_3.6_angstrom_from_the_semiconductors": 25, "structure_from_the_learned_potential": {"lattice_angstrom": [[4.002, 4.002, 0.0], [-8.005, 4.002, 0.0], [0.796, -0.812, 42.133]], "species": ["Hf", "Hf", "Hf", "Hf", "Hf", "Hf", "Hf", "Hf", "Hf", "Hf", "Te", "Te", "Te", "Be", "Be", "Be", "Te", "Te", "Te", "Be", "Be", "Be", "Te", "Te", "Te", "Be", "Be", "Be", "Te", "Te", "Te", "Be", "Be", "Be", "Te", "Te", "Te", "Be", "Be", "Be", "Te", "Te", "Te", "Be", "Be", "Be", "Te", "Te", "Te", "Be", "Be", "Be", "Te", "Te", "Te", "Be", "Be", "Be", "Te", "Te", "Te", "Hf", "Hf", "Hf", "Hf", "Hf", "Hf", "Hf", "Hf", "Hf", "Hf", "Hf", "Hf", "Hf", "Hf", "Hf", "Hf", "Hf", "Hf", "Hf", "Hf", "Hf", "Hf", "Hf", "Hf", "Hf"], "cartesian_positions_angstrom": [[-0.449, 5.573, -16.077], [-6.822, 3.971, -16.06], [-3.683, 4.89, -16.05], [1.964, 3.187, -16.051], [-1.148, 2.332, -16.005], [-3.064, 3.047, -13.75], [-5.583, 5.333, -13.658], [-2.165, 6.134, -13.645], [-0.622, 0.384, -13.609], [0.157, 3.861, -13.616], [-4.027, 6.199, -11.361], [0.063, 2.037, -11.317], [-0.017, 5.852, -11.32], [-2.007, 6.01, -9.907], [-1.981, 1.982, -9.882], [-5.999, 6.001, -9.845], [-2.02, 4.0, -8.525], [-5.983, 3.994, -8.501], [2.011, 4.004, -8.478], [-0.011, 4.008, -7.075], [-7.992, 4.004, -7.06], [-3.996, 3.996, -7.06], [-3.998, 6.0, -5.673], [0.001, 2.005, -5.677], [-0.001, 6.0, -5.672], [-2.001, 2.001, -4.245], [-2.001, 6.004, -4.245], [2.001, 2.001, -4.245], [-2.001, 4.002, -2.83], [-6.004, 4.002, -2.83], [2.001, 4.002, -2.83], [0.0, 0.0, -1.415], [0.0, 4.002, -1.415], [-4.002, 4.002, -1.415], [0.0, 2.001, 0.0], [0.0, 6.004, 0.0], [-4.002, 6.004, 0.0], [-2.001, 6.004, 1.415], [2.001, 2.001, 1.415], [-2.001, 2.001, 1.415], [-6.004, 4.002, 2.83], [2.001, 4.002, 2.83], [-2.001, 4.002, 2.83], [0.0, 4.002, 4.245], [-4.002, 4.002, 4.245], [0.0, 0.0, 4.245], [0.002, 6.002, 5.676], [-4.007, 6.006, 5.672], [-0.004, 1.998, 5.671], [-2.004, 6.014, 7.061], [1.991, 2.009, 7.063], [-1.999, 1.986, 7.076], [-2.002, 4.005, 8.474], [-6.018, 4.019, 8.498], [1.997, 3.981, 8.53], [-4.01, 4.005, 9.841], [-0.027, 4.021, 9.884], [-3.997, 7.998, 9.917], [-3.969, 2.062, 11.312], [-0.151, 1.984, 11.326], [-3.795, 5.969, 11.353], [-1.649, 5.386, 13.601], [-2.168, 2.154, 13.615], [-3.905, 7.839, 13.624], [-4.691, 4.416, 13.644], [1.015, 2.951, 13.77], [0.289, 4.881, 16.002], [-5.122, 6.318, 16.038], [-6.064, 3.198, 16.047], [-2.837, 3.97, 16.046], [-0.468, 1.539, 16.07], [-3.86, 7.751, 18.59], [-4.662, 4.548, 18.592], [-2.28, 2.15, 18.574], [0.944, 2.972, 18.526], [-1.464, 5.352, 18.577], [-5.249, 6.395, 21.053], [-6.037, 3.182, 21.064], [0.389, 4.782, 21.061], [-0.428, 1.604, 21.059], [-2.827, 3.974, 21.07], [-3.87, 7.758, 23.548], [-4.666, 4.56, 23.534], [-2.241, 2.156, 23.585], [0.937, 2.935, 23.552], [-1.461, 5.356, 23.536]]}, "structure_relaxed_in_r2scan": {"lattice_angstrom": [[4.002, 4.002, 0.0], [-8.005, 4.002, 0.0], [0.796, -0.788, 42.02]], "species": ["Hf", "Hf", "Hf", "Hf", "Hf", "Hf", "Hf", "Hf", "Hf", "Hf", "Te", "Te", "Te", "Be", "Be", "Be", "Te", "Te", "Te", "Be", "Be", "Be", "Te", "Te", "Te", "Be", "Be", "Be", "Te", "Te", "Te", "Be", "Be", "Be", "Te", "Te", "Te", "Be", "Be", "Be", "Te", "Te", "Te", "Be", "Be", "Be", "Te", "Te", "Te", "Be", "Be", "Be", "Te", "Te", "Te", "Be", "Be", "Be", "Te", "Te", "Te", "Hf", "Hf", "Hf", "Hf", "Hf", "Hf", "Hf", "Hf", "Hf", "Hf", "Hf", "Hf", "Hf", "Hf", "Hf", "Hf", "Hf", "Hf", "Hf", "Hf", "Hf", "Hf", "Hf", "Hf", "Hf"], "cartesian_positions_angstrom": [[-0.478, 5.538, -16.094], [-6.826, 3.937, -15.984], [-3.715, 4.862, -16.021], [1.978, 3.161, -16.008], [-1.127, 2.265, -16.011], [-3.027, 2.988, -13.8], [-5.557, 5.298, -13.603], [-2.158, 6.039, -13.639], [-0.663, 0.415, -13.592], [0.11, 3.846, -13.647], [-4.034, 6.268, -11.342], [0.071, 2.079, -11.317], [-0.018, 5.888, -11.339], [-2.003, 6.028, -9.934], [-1.991, 1.998, -9.911], [-5.996, 6.013, -9.864], [-2.02, 4.017, -8.522], [-5.98, 4.005, -8.49], [2.009, 4.02, -8.473], [-0.011, 4.017, -7.086], [-7.992, 4.011, -7.071], [-3.994, 4.005, -7.07], [-3.999, 6.009, -5.659], [-0.0, 2.013, -5.663], [-0.0, 6.007, -5.658], [-2.001, 2.001, -4.245], [-2.001, 6.004, -4.245], [2.001, 2.001, -4.245], [-2.001, 4.002, -2.83], [-6.004, 4.002, -2.83], [2.001, 4.002, -2.83], [0.0, 0.0, -1.415], [0.0, 4.002, -1.415], [-4.002, 4.002, -1.415], [0.0, 2.001, 0.0], [0.0, 6.004, 0.0], [-4.002, 6.004, 0.0], [-2.001, 6.004, 1.415], [2.001, 2.001, 1.415], [-2.001, 2.001, 1.415], [-6.004, 4.002, 2.83], [2.001, 4.002, 2.83], [-2.001, 4.002, 2.83], [0.0, 4.002, 4.245], [-4.002, 4.002, 4.245], [0.0, 0.0, 4.245], [0.009, 6.004, 5.666], [-4.0, 6.008, 5.661], [0.002, 2.001, 5.66], [-1.996, 6.017, 7.076], [2.001, 2.01, 7.075], [-1.989, 1.991, 7.089], [-1.988, 4.011, 8.478], [-6.007, 4.027, 8.498], [2.011, 3.986, 8.529], [-3.996, 4.012, 9.872], [-0.009, 4.016, 9.919], [-3.986, 8.007, 9.944], [-3.933, 2.074, 11.324], [-0.126, 1.989, 11.355], [-3.754, 5.974, 11.36], [-1.59, 5.344, 13.602], [-2.17, 2.101, 13.667], [-3.973, 7.846, 13.653], [-4.711, 4.447, 13.63], [0.973, 2.983, 13.822], [0.251, 4.881, 16.031], [-5.143, 6.298, 16.046], [-6.078, 3.184, 16.005], [-2.844, 3.977, 16.025], [-0.475, 1.514, 16.115], [-3.851, 7.724, 18.583], [-4.677, 4.531, 18.578], [-2.309, 2.158, 18.564], [0.952, 2.992, 18.522], [-1.473, 5.338, 18.577], [-5.266, 6.378, 21.013], [-6.042, 3.169, 21.028], [0.394, 4.772, 21.041], [-0.441, 1.613, 21.007], [-2.841, 3.961, 21.04], [-3.883, 7.755, 23.465], [-4.68, 4.547, 23.476], [-2.221, 2.168, 23.519], [0.944, 2.909, 23.486], [-1.489, 5.368, 23.467]]}}, {"contact_face": "(0001)", "contact_strains_percent": [4.9, -6.0], "area_angstrom2": 96.1, "formula": "Be48Hf66Te54", "electron_barrier_eV": 0.96, "hole_barrier_eV": 1.45, "interface_energy_J_per_m2": 0.38, "rough_electron_barriers_at_the_semiconductors_upper_and_lower_faces_from_the_field_in_its_middle_eV": [1.01, 0.91], "k_mesh": [4, 2, 1], "largest_force_eV_per_angstrom": 0.102, "relaxation_settled": true, "thickest_mixed_layer_angstrom": 0.0, "contact_atoms": 66, "contact_atoms_over_3.6_angstrom_from_the_semiconductors": 44, "structure_from_the_learned_potential": {"lattice_angstrom": [[8.005, 0.0, 0.0], [0.0, 12.007, 0.0], [0.528, 6.017, 39.943]], "species": ["Hf", "Hf", "Hf", "Hf", "Hf", "Hf", "Hf", "Hf", "Hf", "Hf", "Hf", "Hf", "Hf", "Hf", "Hf", "Hf", "Hf", "Hf", "Hf", "Hf", "Hf", "Hf", "Te", "Te", "Te", "Te", "Te", "Te", "Be", "Be", "Be", "Be", "Be", "Be", "Te", "Te", "Te", "Te", "Te", "Te", "Be", "Be", "Be", "Be", "Be", "Be", "Te", "Te", "Te", "Te", "Te", "Te", "Be", "Be", "Be", "Be", "Be", "Be", "Te", "Te", "Te", "Te", "Te", "Te", "Be", "Be", "Be", "Be", "Be", "Be", "Te", "Te", "Te", "Te", "Te", "Te", "Be", "Be", "Be", "Be", "Be", "Be", "Te", "Te", "Te", "Te", "Te", "Te", "Be", "Be", "Be", "Be", "Be", "Be", "Te", "Te", "Te", "Te", "Te", "Te", "Be", "Be", "Be", "Be", "Be", "Be", "Te", "Te", "Te", "Te", "Te", "Te", "Be", "Be", "Be", "Be", "Be", "Be", "Te", "Te", "Te", "Te", "Te", "Te", "Hf", "Hf", "Hf", "Hf", "Hf", "Hf", "Hf", "Hf", "Hf", "Hf", "Hf", "Hf", "Hf", "Hf", "Hf", "Hf", "Hf", "Hf", "Hf", "Hf", "Hf", "Hf", "Hf", "Hf", "Hf", "Hf", "Hf", "Hf", "Hf", "Hf", "Hf", "Hf", "Hf", "Hf", "Hf", "Hf", "Hf", "Hf", "Hf", "Hf", "Hf", "Hf", "Hf", "Hf"], "cartesian_positions_angstrom": [[1.952, 3.505, -16.198], [6.31, 11.178, -16.185], [5.61, 7.819, -16.173], [2.678, 6.773, -16.179], [0.499, 9.041, -16.158], [4.13, 1.384, -16.143], [4.895, 4.624, -16.139], [1.278, 0.197, -16.109], [7.786, 5.69, -16.114], [7.102, 2.361, -16.109], [3.476, 10.01, -16.089], [6.54, 9.346, -13.776], [0.829, 7.3, -13.742], [2.969, 4.913, -13.738], [5.268, 2.82, -13.732], [2.234, 1.77, -13.691], [1.678, 10.366, -13.681], [7.387, 0.429, -13.655], [4.453, 11.721, -13.661], [5.962, 6.062, -13.637], [3.732, 8.101, -13.645], [0.093, 3.941, -13.644], [3.995, 9.956, -11.376], [0.026, 2.076, -11.349], [7.944, 10.176, -11.35], [0.039, 5.886, -11.334], [4.016, 6.124, -11.313], [4.007, 1.829, -11.311], [1.986, 10.014, -9.915], [6.035, 6.0, -9.907], [2.004, 1.982, -9.875], [6.021, 1.997, -9.871], [5.971, 10.021, -9.858], [2.015, 5.999, -9.846], [6.02, 8.005, -8.516], [1.984, 8.018, -8.514], [6.002, 4.003, -8.512], [1.995, 11.992, -8.503], [2.029, 3.99, -8.499], [6.001, 0.005, -8.481], [4.004, 8.012, -7.086], [0.007, 3.998, -7.078], [4.015, 4.004, -7.057], [8.002, 8.01, -7.06], [3.992, 0.003, -7.059], [0.003, 12.001, -7.057], [4.004, 2.002, -5.668], [4.004, 6.012, -5.678], [4.004, 10.003, -5.676], [0.002, 2.001, -5.674], [0.002, 5.998, -5.679], [0.0, 10.004, -5.666], [6.004, 10.006, -4.245], [6.004, 2.001, -4.245], [6.004, 6.004, -4.245], [2.001, 10.006, -4.245], [2.001, 2.001, -4.245], [2.001, 6.004, -4.245], [6.004, 12.007, -2.83], [6.004, 4.002, -2.83], [6.004, 8.005, -2.83], [2.001, 12.007, -2.83], [2.001, 4.002, -2.83], [2.001, 8.005, -2.83], [0.0, 8.005, -1.415], [0.0, 0.0, -1.415], [0.0, 4.002, -1.415], [4.002, 8.005, -1.415], [4.002, 0.0, -1.415], [4.002, 4.002, -1.415], [0.0, 10.006, 0.0], [0.0, 2.001, 0.0], [0.0, 6.004, 0.0], [4.002, 10.006, 0.0], [4.002, 2.001, 0.0], [4.002, 6.004, 0.0], [2.001, 6.004, 1.415], [2.001, 10.006, 1.415], [2.001, 2.001, 1.415], [6.004, 6.004, 1.415], [6.004, 10.006, 1.415], [6.004, 2.001, 1.415], [2.001, 8.005, 2.83], [2.001, 12.007, 2.83], [2.001, 4.002, 2.83], [6.004, 8.005, 2.83], [6.004, 12.007, 2.83], [6.004, 4.002, 2.83], [4.002, 4.002, 4.245], [4.002, 8.005, 4.245], [4.002, 0.0, 4.245], [8.005, 4.002, 4.245], [8.005, 8.005, 4.245], [8.005, 0.0, 4.245], [4.0, 6.003, 5.673], [4.002, 10.006, 5.661], [4.001, 1.998, 5.675], [0.001, 5.999, 5.669], [-0.001, 10.006, 5.673], [8.002, 2.002, 5.675], [5.992, 10.009, 7.058], [2.009, 10.008, 7.058], [6.006, 5.996, 7.06], [1.996, 2.002, 7.068], [1.996, 6.005, 7.07], [6.002, 2.002, 7.076], [6.014, 8.001, 8.484], [2.011, 8.014, 8.494], [1.995, -0.005, 8.502], [1.998, 3.998, 8.506], [5.992, 11.998, 8.504], [5.993, 4.006, 8.513], [4.026, 7.986, 9.857], [8.004, 8.033, 9.862], [3.987, 0.001, 9.881], [-0.003, 4.008, 9.88], [-0.002, 11.976, 9.875], [3.989, 4.004, 9.905], [4.019, 9.973, 11.272], [0.112, 6.06, 11.274], [7.866, 1.945, 11.286], [3.974, 2.046, 11.39], [3.97, 5.975, 11.394], [-0.002, 10.011, 11.444], [6.098, 1.913, 13.649], [2.395, 9.606, 13.66], [1.823, 6.163, 13.67], [4.003, 4.049, 13.682], [5.558, 10.54, 13.696], [0.356, 11.88, 13.688], [6.817, 5.16, 13.711], [1.148, 2.967, 13.705], [7.633, 8.244, 13.742], [4.705, 7.484, 13.758], [3.264, 0.651, 13.818], [0.616, 9.96, 16.108], [2.788, 7.738, 16.123], [4.994, 5.566, 16.14], [4.302, 2.286, 16.146], [7.212, 3.328, 16.139], [6.455, 0.107, 16.143], [3.596, 10.886, 16.173], [7.947, 6.556, 16.175], [2.134, 4.43, 16.182], [1.394, 1.166, 16.2], [5.788, 8.783, 16.217], [0.294, 11.707, 18.721], [5.403, 10.609, 18.728], [2.475, 9.534, 18.717], [1.03, 2.987, 18.724], [6.131, 1.891, 18.716], [3.224, 0.787, 18.722], [1.764, 6.237, 18.727], [6.84, 5.165, 18.721], [3.945, 4.064, 18.73], [7.596, 8.423, 18.733], [4.656, 7.353, 18.725], [6.495, 0.064, 21.223], [3.589, 10.981, 21.229], [0.665, 9.899, 21.243], [7.216, 3.355, 21.224], [4.314, 2.248, 21.238], [1.388, 1.16, 21.234], [7.965, 6.609, 21.244], [5.028, 5.537, 21.242], [2.14, 4.427, 21.239], [5.773, 8.79, 21.241], [2.849, 7.713, 21.224]]}, "structure_relaxed_in_r2scan": {"lattice_angstrom": [[8.005, 0.0, 0.0], [0.0, 12.007, 0.0], [0.563, 6.024, 39.938]], "species": ["Hf", "Hf", "Hf", "Hf", "Hf", "Hf", "Hf", "Hf", "Hf", "Hf", "Hf", "Hf", "Hf", "Hf", "Hf", "Hf", "Hf", "Hf", "Hf", "Hf", "Hf", "Hf", "Te", "Te", "Te", "Te", "Te", "Te", "Be", "Be", "Be", "Be", "Be", "Be", "Te", "Te", "Te", "Te", "Te", "Te", "Be", "Be", "Be", "Be", "Be", "Be", "Te", "Te", "Te", "Te", "Te", "Te", "Be", "Be", "Be", "Be", "Be", "Be", "Te", "Te", "Te", "Te", "Te", "Te", "Be", "Be", "Be", "Be", "Be", "Be", "Te", "Te", "Te", "Te", "Te", "Te", "Be", "Be", "Be", "Be", "Be", "Be", "Te", "Te", "Te", "Te", "Te", "Te", "Be", "Be", "Be", "Be", "Be", "Be", "Te", "Te", "Te", "Te", "Te", "Te", "Be", "Be", "Be", "Be", "Be", "Be", "Te", "Te", "Te", "Te", "Te", "Te", "Be", "Be", "Be", "Be", "Be", "Be", "Te", "Te", "Te", "Te", "Te", "Te", "Hf", "Hf", "Hf", "Hf", "Hf", "Hf", "Hf", "Hf", "Hf", "Hf", "Hf", "Hf", "Hf", "Hf", "Hf", "Hf", "Hf", "Hf", "Hf", "Hf", "Hf", "Hf", "Hf", "Hf", "Hf", "Hf", "Hf", "Hf", "Hf", "Hf", "Hf", "Hf", "Hf", "Hf", "Hf", "Hf", "Hf", "Hf", "Hf", "Hf", "Hf", "Hf", "Hf", "Hf"], "cartesian_positions_angstrom": [[1.954, 3.52, -16.163], [6.323, 11.159, -16.148], [5.613, 7.824, -16.149], [2.706, 6.756, -16.135], [0.516, 9.023, -16.139], [4.137, 1.374, -16.111], [4.895, 4.597, -16.103], [1.277, 0.19, -16.076], [7.784, 5.694, -16.108], [7.104, 2.342, -16.096], [3.471, 9.993, -16.076], [6.566, 9.328, -13.768], [0.807, 7.305, -13.734], [2.976, 4.918, -13.712], [5.266, 2.797, -13.699], [2.253, 1.778, -13.723], [1.678, 10.354, -13.682], [7.387, 0.457, -13.655], [4.436, 11.724, -13.654], [5.964, 6.045, -13.696], [3.743, 8.129, -13.676], [0.08, 3.929, -13.709], [3.993, 9.95, -11.382], [0.033, 2.098, -11.358], [7.932, 10.195, -11.317], [0.049, 5.867, -11.355], [4.025, 6.14, -11.316], [4.005, 1.799, -11.287], [1.982, 10.024, -9.94], [6.038, 5.995, -9.93], [1.998, 1.993, -9.893], [6.03, 2.0, -9.903], [5.961, 10.025, -9.881], [2.019, 6.002, -9.892], [6.022, 8.002, -8.511], [1.985, 8.02, -8.515], [6.003, 4.004, -8.504], [1.992, 12.001, -8.488], [2.027, 3.998, -8.492], [5.997, 0.009, -8.474], [4.004, 8.009, -7.1], [0.008, 4.002, -7.087], [4.013, 4.003, -7.068], [8.006, 8.008, -7.076], [3.993, 0.007, -7.069], [-0.001, 11.999, -7.067], [4.002, 2.004, -5.655], [4.003, 6.012, -5.667], [4.003, 10.004, -5.666], [0.0, 2.002, -5.664], [0.002, 6.002, -5.666], [-0.001, 10.002, -5.655], [6.004, 10.006, -4.245], [6.004, 2.001, -4.245], [6.004, 6.004, -4.245], [2.001, 10.006, -4.245], [2.001, 2.001, -4.245], [2.001, 6.004, -4.245], [6.004, 12.007, -2.83], [6.004, 4.002, -2.83], [6.004, 8.005, -2.83], [2.001, 12.007, -2.83], [2.001, 4.002, -2.83], [2.001, 8.005, -2.83], [0.0, 8.005, -1.415], [0.0, 0.0, -1.415], [0.0, 4.002, -1.415], [4.002, 8.005, -1.415], [4.002, 0.0, -1.415], [4.002, 4.002, -1.415], [0.0, 10.006, 0.0], [0.0, 2.001, 0.0], [0.0, 6.004, 0.0], [4.002, 10.006, 0.0], [4.002, 2.001, 0.0], [4.002, 6.004, 0.0], [2.001, 6.004, 1.415], [2.001, 10.006, 1.415], [2.001, 2.001, 1.415], [6.004, 6.004, 1.415], [6.004, 10.006, 1.415], [6.004, 2.001, 1.415], [2.001, 8.005, 2.83], [2.001, 12.007, 2.83], [2.001, 4.002, 2.83], [6.004, 8.005, 2.83], [6.004, 12.007, 2.83], [6.004, 4.002, 2.83], [4.002, 4.002, 4.245], [4.002, 8.005, 4.245], [4.002, 0.0, 4.245], [8.005, 4.002, 4.245], [8.005, 8.005, 4.245], [8.005, 0.0, 4.245], [3.999, 6.003, 5.66], [4.0, 10.006, 5.652], [4.003, 1.996, 5.662], [0.003, 5.997, 5.654], [-0.001, 10.006, 5.663], [7.998, 2.0, 5.662], [5.991, 10.003, 7.074], [2.009, 10.002, 7.076], [6.008, 5.99, 7.067], [1.996, 1.99, 7.074], [1.996, 5.999, 7.081], [6.0, 1.994, 7.092], [6.018, 7.99, 8.469], [2.008, 8.005, 8.49], [1.995, -0.01, 8.498], [1.996, 3.985, 8.485], [5.993, 11.992, 8.508], [5.983, 4.002, 8.503], [4.034, 7.964, 9.881], [8.001, 8.028, 9.891], [3.984, -0.006, 9.924], [-0.005, 4.008, 9.892], [0.002, 11.968, 9.912], [3.978, 3.986, 9.919], [4.036, 9.938, 11.261], [0.08, 6.046, 11.261], [7.865, 1.945, 11.281], [3.991, 2.041, 11.397], [3.901, 5.958, 11.367], [0.044, 10.0, 11.432], [6.082, 1.907, 13.681], [2.389, 9.609, 13.65], [1.782, 6.173, 13.716], [4.01, 4.084, 13.738], [5.486, 10.606, 13.726], [0.347, 11.853, 13.708], [6.826, 5.174, 13.716], [1.112, 2.988, 13.674], [7.636, 8.299, 13.776], [4.693, 7.476, 13.69], [3.272, 0.685, 13.858], [0.63, 9.993, 16.104], [2.792, 7.762, 16.081], [4.983, 5.6, 16.134], [4.32, 2.326, 16.157], [7.208, 3.362, 16.098], [6.445, 0.118, 16.131], [3.573, 10.902, 16.16], [7.948, 6.584, 16.167], [2.12, 4.412, 16.142], [1.367, 1.199, 16.177], [5.766, 8.801, 16.162], [0.316, 11.696, 18.73], [5.427, 10.59, 18.742], [2.492, 9.514, 18.708], [1.057, 2.976, 18.744], [6.154, 1.883, 18.72], [3.25, 0.784, 18.737], [1.788, 6.221, 18.733], [6.867, 5.162, 18.727], [3.968, 4.058, 18.754], [7.612, 8.407, 18.747], [4.678, 7.339, 18.733], [6.496, 0.084, 21.213], [3.585, 10.991, 21.212], [0.668, 9.92, 21.227], [7.217, 3.373, 21.203], [4.318, 2.268, 21.241], [1.396, 1.166, 21.227], [7.97, 6.622, 21.243], [5.038, 5.556, 21.243], [2.147, 4.456, 21.234], [5.773, 8.804, 21.23], [2.847, 7.736, 21.204]]}}], "notes_on_the_results": {"notes": ["in cells 1, 2, 3 and 4 the two interfaces together are rich in the semiconductor's anions, as the search could choose among a face's endings and add atoms; a real contact with fewer to draw on could have another barrier", "the search could add or remove atoms at the chemical potentials given, as if from a reservoir, and the interface energy includes what that gained; had the two crystals been their only source, with pure elements left over, the same cells would give 0.58 J/m², or less if those elements reacted in turn"]}, "run_times": ["structure search with the learned potential PET-MAD, 6 runs (86 to 168 atoms): 398 to 740 s each on 16 vCPUs (AMD EPYC, Intel Xeon).", "r²SCAN relaxation in our DFT code, 4 runs (86 to 168 atoms): 132 to 350 s each on 16 vCPUs (AMD EPYC, Intel Xeon).", "r²SCAN single point in our DFT code (139 atoms): 1,373 s on 16 vCPUs (AMD EPYC).", "r²SCAN single point in our DFT code, 3 runs (86 to 168 atoms): 133 to 283 s each on 16 vCPUs (AMD EPYC)."]}